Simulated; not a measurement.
{"formula": "MgF2", "space_group": "P4_2/mnm", "property": "relaxed structure and formation energy", "method": {"name": "r²SCAN", "program": "dft", "known_error": "On oxides and halides in our tests, it missed measured formation enthalpies by 0.07 eV per atom and volumes by 1% on average. Its competing phases and elements may have used one too. Put on one zero, their energies agreed within 0.13 meV per atom in nine of ten, but about one magnetic run in fifty ended in another state."}, "notes": ["A learned potential took the relaxation's first steps, and DFT finished it. No distortion of lower symmetry was looked for, except any that an order of spins or orbitals brings, so the crystal may be unstable against one.", "The hull is built from a list of measured and predicted phases of these elements, in the same method. Most of those were relaxed by a learned potential and then loosely by DFT, which in a few left the potential's cell as it was.", "The formation energy is relative to hcp Mg and F₂ molecules.", "The gap of a halide in r²SCAN is typically 25 to 35% too narrow, by our tests."], "structure": {"cell": {"a": 4.622, "c": 3.046}, "sites": [["Mg", "2a", 0, 0, 0], ["F", "4f", 0.303, 0.303, 0]], "relaxed_in": "r²SCAN", "before_relaxation": {"source": "a calculated one from the Materials Project", "space_group": "Pnnm", "cell": {"a": 4.644, "b": 4.735, "c": 3.092}, "sites": [["Mg", "2a", 0, 0, 0], ["F", "4g", 0.2858, 0.3202, 0]]}}, "values": {"formation_energy_eV_per_atom": -3.835, "energy_above_hull_meV_per_atom": 0, "cohesive_energy_eV_per_atom": 4.99, "band_gap_eV": 8.07, "gap_is_direct": true, "least_direct_gap_eV": 8.07, "density_g_per_cm3": 3.18, "volume_Å3_per_atom": 10.85, "magnetic_order": "none", "dimensions_of_bonding": 3, "is_polar": false, "nearest_neighbours_Å": {"Mg–F": 1.98}, "neighbours": {"Mg": "6 F (2 at 1.98 and 4 at 1.99 Å) [MgF₆ octahedron, angles 80 to 100°]", "F": "3 Mg (1 at 1.98 and 2 at 1.99 Å)"}, "shortest_distances_of_other_pairs_Å": {"Mg–Mg": 3.05}, "lowest_mixture_of_other_formulas": [{"formula": "F2", "space_group": "C2/c", "share_of_atoms": 0.667, "formation_energy_eV_per_atom": -0.048, "structure_is_from": "the Materials Project"}, {"formula": "Mg", "share_of_atoms": 0.333}], "energy_above_that_mixture_meV_per_atom": -3803}, "measured": ["Measured at an unlisted temperature: a = 4.625 Å and c = 3.052 Å (Baur, Acta Crystallographica, 1956; COD 9007434). The relaxed volume is 0.3% smaller. In the measured cell, the relaxed fractional coordinates put every atom within 0.01 Å of its measured place.", "The measured enthalpy of formation is −3.884 eV per atom, at 298 K, taken here to be of the form with space group P4_2/mnm (quoted by Vasiliu et al., The Journal of Physical Chemistry A, 2018).", "The measured band gap is 12.4 eV, at an unstated temperature, by reflectance, taken here to be of the form with space group P4_2/mnm (quoted by Isidorsson et al., arXiv:cond-mat/0305418, 2003).", "The measured bulk modulus is 101.9 GPa, at 298 K, by ultrasonic pulse superposition, on a single crystal (Jones, thesis, 1976).", "The measured isotropic shear modulus is 54.7 GPa, at 298 K, by ultrasonic pulse superposition, on a single crystal (Jones, thesis, 1976).", "The measured hardness is about 4.07 GPa, a Knoop hardness, near room temperature, on a single crystal (quoted by Cho et al., arXiv:2605.29079, 2026).", "The measured Debye temperature is 626 K (quoted by Jones, thesis, 1976).", "The measured melting point is 1536 K (quoted by Shang et al., arXiv:2505.10692, 2025).", "The measured heat capacity is 20.53 J/(K·mol of atoms), at 298 K (quoted by the CRC Handbook of Chemistry and Physics, 2000).", "The measured standard entropy is 19.07 J/(K·mol of atoms), at 298 K (quoted by the CRC Handbook of Chemistry and Physics, 2000).", "The measured linear thermal expansion is 11 × 10⁻⁶/K, at room temperature (quoted by Schick et al., arXiv:1701.03966, 2017).", "The measured highest Raman-active phonon that isn't an LO mode is 515 cm⁻¹, at room temperature, by Raman scattering, on a single crystal (Porto et al., Physical Review, 1967).", "The measured static permittivity is 5.29, at 300 K, by the two-fluid substitution method, on a polycrystal (Fontanella et al., Journal of Applied Physics, 1974).", "The measured static permittivity is 4.83, along c, at 300 K, by the method of substitution, on a single crystal (Fontanella et al., Journal of Applied Physics, 1974).", "The measured static permittivity is 5.5, in the basal plane, at 300 K, by the method of substitution, on a single crystal (Fontanella et al., Journal of Applied Physics, 1974).", "The measured refractive index is 1.39, for visible light polarised along c (assessed by Fleischer et al., U.S. Geological Survey Bulletin 1627, 1984).", "The measured refractive index is 1.378, for visible light polarised in the basal plane (assessed by Fleischer et al., U.S. Geological Survey Bulletin 1627, 1984).", "The measured quadrupole coupling of its Mg atoms is 3.51 MHz, for ²⁵Mg, by nuclear magnetic resonance, on a powder (Sadoc et al., arXiv:1105.1645, 2011).", "The measured isotropic chemical shift of its F atoms is −197.3 ppm, relative to CFCl₃, by magic-angle-spinning NMR (Sadoc et al., arXiv:1105.1645, 2011).", "The measured isotropic chemical shift of its Mg atoms is −4 ppm, relative to aqueous MgCl₂, by magic-angle-spinning NMR, on a powder (Sadoc et al., arXiv:1105.1645, 2011).", "The measured asymmetry of the field gradient of its Mg atoms is 0.32, at the Mg site, by nuclear magnetic resonance, on a powder (Sadoc et al., arXiv:1105.1645, 2011).", "The measured elastic constants are C₁₁ = 140.8 GPa, C₁₂ = 90 GPa, C₁₃ = 63.5 GPa, C₃₃ = 205.3 GPa, C₄₄ = 56.7 GPa and C₆₆ = 95.7 GPa, at 298 K, by ultrasonic pulse superposition, on a single crystal (Jones, thesis, 1976).", "A measured enthalpy of formation is usually for about 298 K, and from the elements in their standard states. It includes zero-point motion and the heat that the compound and its elements take up from 0 K, which a calculated formation energy leaves out.", "A measured gap includes the effects of vibrations and of spin–orbit coupling, which usually narrow it, and an optical one is lower again by the exciton's binding. Where the gap is indirect, a value that isn't said to be direct or indirect may be the lowest direct gap.", "Measured: band gap 12.4 eV (reflectance).", "Measured: band gap 12.2 eV.", "Measured: cohesive energy 5.08 eV per atom.", "Measured: cohesive energy 336.82 kcal/mol (single crystal, atomization enthalpy at 298.15 K).", "Measured: density 3.18 g/cm³ (Irtran-1).", "Measured: density 3.2 g/cm³ (polycrystal, hot-pressed).", "Measured: formation enthalpy -1124 kJ/mol, or -3.883 eV/atom (rutile).", "Measured: formation enthalpy -1113 kJ/mol (298 K).", "Measured: formation enthalpy -1124 kJ/mol (298 K, experimental value from the JANAF tables).", "Measured: volume 10.87 Å³/atom (diffraction).", "Measured: volume 10.88 Å³/atom (diffraction)."], "notes_on_the_results": {"notes": ["The crystal's relaxation began in space group Pnnm with 6 atoms in the primitive cell, and ended within 0.03 Å of the higher symmetry of space group P4_2/mnm.", "Through its 6 F, Mg shares edges with 2 Mg, and corners with 8 Mg (Mg–F–Mg 130°).", "Another structure of this formula, one built by analogy with a form of ZnF₂, in space group Pbcn, lies 7 meV per atom above the crystal.", "The relaxed crystal is itself among the listed phases, one from the Materials Project, and the Materials Project or the COD lists a sample in its space group.", "No moments survive from a start with parallel spins.", "The band gap is direct, at Γ."]}, "run_times": {"relaxation_and_ground_state": ["r²SCAN single point, 2 runs (6 atoms): 5 s (588 k-points) and 6 s (144 k-points, spin-polarised) on 4 vCPUs (AMD EPYC).", "r²SCAN relaxation (6 atoms, 144 k-points, 7 steps): 8 s on 4 vCPUs (AMD EPYC).", "r²SCAN single point with band energies, 2 runs (6 atoms, 128 k-points): 4 s (bands at 3 k-points) and 7 s (bands at 108 k-points) on 4 vCPUs (AMD EPYC).", "Together these used 2.0 vCPU-minutes."]}}